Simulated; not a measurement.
{"formula": "WRh6Pt", "space_group": "C2/m", "property": "Bader charges", "method": {"name": "r²SCAN, with Bader's analysis of the density", "program": "our DFT code", "known_error": "In our tests on over 100 crystals, our DFT code's and VASP's mean charges of an element differed by 0.01 e in the median, and by about 0.3 e at most, in perchlorates, where our DFT code's match a calculation with all the electrons."}, "notes": ["Sites are numbered by element in the order of the structure's list, and are given only where an element's atoms differ by 0.05 e or more.", "A Bader charge is not an oxidation state: in a salt it's usually smaller, and in an alloy it also counts how the atoms share the space.", "Our own script averages the atoms' charges, and gives any maximum of the density on a bond between two like atoms of a non-metal or metalloid to those atoms.", "Electrons between the atoms, as in an electride, count as an atom's unless the density has a maximum there.", "The values leave out spin–orbit coupling."], "values": {"mean_charges_e": {"W": 1.15, "Rh": -0.13, "Pt": -0.36}, "charges_of_unlike_sites_e": {"Rh1": -0.04, "Rh2": -0.21, "Rh3": -0.13}, "mean_basin_volumes_Å3": {"W": 12.8, "Rh": 14.0, "Pt": 16.2}}, "structure": {"cell": {"a": 8.584, "b": 3.835, "c": 7.677, "beta": 116.58}, "sites": [["W", "2a", 0, 0, 0], ["Rh", "4i", 0.247, 0, 0.3694], ["Rh", "4i", 0.2519, 0, 0.8783], ["Rh", "4i", 0.4988, 0, 0.7582], ["Pt", "2c", 0, 0, 0.5]], "relaxed_in": "r²SCAN", "starting_structure": "a calculated one from the Alexandria database"}, "ground_state": {"method": "r²SCAN", "program": "our DFT code", "energy_above_hull_meV_per_atom": 42, "magnetic_order": "none"}, "run_times": {"this_property": ["Our DFT code, r²SCAN single point with Bader charges (8 atoms, 810 k-points): 17 s on 16 vCPUs (AMD EPYC)."]}}